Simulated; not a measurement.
{"material": "amorphous Al₆₄Si₃₆ oxide", "family": "silicate, aluminate and oxynitride glasses", "design": {"Al": 64, "Mg": 0, "Sr": 0, "La": 0, "Y": 0, "Sc": 0, "Ta": 0, "Ti": 0, "nitrogen": 0}, "nominal_atomic_percent": {"Al": 23.88, "Si": 13.43, "O": 62.69}, "method": "A learned potential (a NEP fitted to r²SCAN) cooled 16 melts of about 402 atoms from 3560 K at 7 K/ps in LAMMPS. Anions were kept from pairing in the melts, and any percentage of N in the name is of the anions. The densities and neighbours are the potential's, at 300 K, over the 16 that stayed amorphous. The mean coordination counts the anions around a cation, which lie within 2.4 Å of Al and 2.1 Å of Si. The neighbours are counted in the same way. The rest are means over small cells, which the potential quenched faster. r²SCAN in the DFT code relaxed the atoms without spin, in a cell whose volume the potential had set, and HSE06 was run on the result. A gap lies between a cell's highest filled and lowest empty levels at Γ, so tail and defect states count. The formation energy is from the elements' crystals and O₂ and N₂ molecules, with no correction. The quench is many orders of magnitude faster than any real melt's, and the glass has no hydrogen or pores, so a deposited film may be denser or lighter. This composition may crystallise or unmix when it is really melted.", "check_against_measurements": {"summary": "This method's density was compared with 56 measurements on bulk silicate, aluminate and oxynitride glasses, of which 23 were new after the potential's last refit. It was 4% low on average and 11% low at worst, in the only glass with Ta, and a change between two glasses was off by 3.7% (root mean square). Only one glass had Ti, and every one with nitrogen also had Mg, Sr, Sc, Y or La. The number density is the same quantity over the known mean mass, so it has the same errors. No deposited film was compared, and nor was any gap, formation energy or coordination number.", "properties": {"density": {"bar": "met", "least_change_taken_as_resolved": "8%"}, "number density": {"bar": "met", "least_change_taken_as_resolved": "8%"}}}, "density_g_per_cm3": {"mean": 2.62, "standard_error": 0.011}, "atoms_per_nm3": {"mean": 77.935, "standard_error": 0.334}, "mean_coordination": {"mean": 4.238, "standard_error": 0.007}, "formation_energy_ev_per_atom": {"mean": -3.02, "standard_error": 0.005}, "r2scan_gap_ev": {"mean": 4.433, "standard_error": 0.085}, "hse06_gap_ev": {"mean": 5.544, "standard_error": 0.082}, "each_glass_density_g_per_cm3": [2.63, 2.629, 2.643, 2.659, 2.582, 2.615, 2.539, 2.586, 2.645, 2.548, 2.628, 2.676, 2.707, 2.633, 2.574, 2.627], "neighbours": {"Al": {"O": {"number": 4.367, "distance_angstrom": 1.818}}, "Si": {"O": {"number": 4.009, "distance_angstrom": 1.633}}}, "small_cells": {"asked": 6, "relaxed": 6, "with_hse06": 6, "whose_relaxation_ended_early": 0, "with_crystalline_order": 0}, "run_times": ["a learned potential's quench at 7 K/ps in LAMMPS, 4 melts to a run, 4 runs (402 atoms): 3,605 to 5,080 s each on 4 vCPUs (AMD EPYC).", "a learned potential's quench of 6 small cells in LAMMPS (83 atoms): 325 s on 4 vCPUs (AMD EPYC).", "r²SCAN relaxation, 6 runs (78 to 83 atoms): 15 to 25 s each on 16 vCPUs (AMD EPYC).", "r²SCAN single point, 6 runs (78 to 83 atoms): 5 to 13 s each on 16 vCPUs (AMD EPYC, Intel Xeon).", "HSE06 single point, 6 runs (78 to 83 atoms): 17 to 30 s each on 16 vCPUs (AMD EPYC, Intel Xeon)."]}